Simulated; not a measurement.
{"formula": "Ba2YCr2F11", "space_group": "P3_2", "property": "band gap and magnetic moments under pressure", "method": {"name": "r²SCAN+U (U = 1 eV on Cr), from cells of slightly less and more volume with the shape and atoms relaxed, at 0 K", "program": "dft", "known_error": "In our tests of r²SCAN on nine mostly stiff crystals without moments, the gap's dE/d ln V was on average 1.0 eV from the measured one and its dE/dP 7 meV per GPa, though a soft crystal's error per GPa can be many times that, and those tests say nothing of a magnet's slopes."}, "notes": ["The remaining notes are on the crystal's structure and ground state.", "In our tests on five chlorides and bromides, the gap in r²SCAN with a U was up to 1.5 eV too narrow. We have tested no fluoride, whose gap may be several eV too narrow.", "r²SCAN+U can choose the wrong magnetic order, or give one to a crystal that really has none."], "caution": "Some of these results are doubtful; see the notes after them.", "structure": {"cell": {"a": 7.826, "c": 13.27}, "sites": [["Ba", "3a", -0.012, 0.1358, 0], ["Ba", "3a", 0.5055, 0.1896, 0.7978], ["Y", "3a", 0.1995, 0.5611, 0.2356], ["Cr", "3a", 0.0331, 0.3791, 0.7339], ["Cr", "3a", 0.3378, 0.2865, 0.5664], ["F", "3a", -0.0273, 0.3832, 0.1296], ["F", "3a", 0.0385, 0.2785, 0.3124], ["F", "3a", 0.0929, 0.5163, 0.6011], ["F", "3a", 0.0695, 0.1547, 0.5124], ["F", "3a", 0.062, 0.791, 0.0382], ["F", "3a", 0.1211, 0.4689, 0.8916], ["F", "3a", 0.257, 0.6439, 0.4118], ["F", "3a", 0.2905, 0.1655, 0.1423], ["F", "3a", 0.3682, 0.3349, 0.9413], ["F", "3a", 0.4691, 0.371, 0.4293], ["F", "3a", 0.599, 0.3596, 0.6188]], "relaxed_in": "r²SCAN+U (U = 1 eV on Cr)", "starting_structure": "a calculated one from the Materials Project"}, "values": {"gap_slope_with_pressure_meV_per_GPa": -3.5, "gap_slope_with_log_volume_eV": 0.22, "least_direct_gap_slope_with_log_volume_eV": 0.21, "log_moment_slope_with_log_volume": 0.01, "hydrostatic_bulk_modulus_GPa": 61.8}, "ground_state": {"method": "r²SCAN+U", "program": "dft", "energy_above_hull_meV_per_atom": 89, "band_gap_eV": 2.35, "magnetic_order": "ferromagnetic", "kind_of_order_is_decided_in_this_method": false}, "notes_on_the_results": {"notes": ["With 2% less and more volume (steps of 0.02 in ln V), and the shape and atoms relaxed, in the same magnetic order, the pressure changes by +1.30 and −1.17 GPa, which is a bulk modulus of 61.8 GPa. Each 1% of volume changes a by 0.36% and c by 0.28%.", "The r²SCAN+U gap changes by −4 meV when squeezed and by +5 meV when stretched, so dE/d ln V is 0.22 eV and dE/dP is −3.5 meV per GPa.", "The gap stays direct, so the least direct gap has nearly the same slope.", "The integral of the spin density's size, which is 0.51 μB per atom, changes by −0.02% when squeezed and by +0.02% when stretched, so d ln m/d ln V is 0.01. The net moment doesn't change.", "A slope of under 1 eV in the volume is within the method's error, so even its sign is unsure.", "The remaining notes are on the crystal's structure and ground state.", "The crystal's relaxation moved far from the starting structure.", "The lowest calculated mixture of competing phases rests on the fitted energy of Cr, with which that metal's compounds are usually off by 0.1 eV for each of its atoms, and seldom by over 0.3. Alloys and other metal-rich compounds of Cr are left out in r²SCAN+U, and one of them might lower the mixture.", "The magnetic order is undecided, since the lowest states are too close to rank with confidence."]}, "run_times": {"this_property": ["r²SCAN+U relaxation in a fixed cell, 5 runs (48 atoms, 75 k-points, spin-polarised): from 3.2 min (4 steps) to 7.6 min (6 steps) on 16 vCPUs (Intel Xeon), summing to 24 min.", "r²SCAN+U single point with band energies, 3 runs (48 atoms, 75 k-points, bands at 19 k-points, spin-polarised): 63 s to 2.5 min each on 16 vCPUs, summing to 5.5 min.", "Together these used 7.9 vCPU-hours."]}}